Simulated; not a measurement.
{"subject": "A step of wet etching: the Si–O bond of Si(OSiH₃)₂(SiH₃)–OSiH₃, attacked in water by OH⁻, with 3 further water molecules", "context": "The cluster is a free molecule that stands for one site of silicon's native oxide, with no lattice to hold it. The etchant is met in TMAH, KOH and ammonia baths. Clusters and etchants are crossed systematically, so this needn't be a workable etch, and one step's rate isn't a film's etch rate.", "cluster_smiles": "[SiH3]O[Si:1]([SiH3])(O[SiH3])[O:2][SiH3]", "etchant_smiles": "[OH-:3]", "numbered_atoms": "1 is the centre, 2 leaves it, and 3 or an atom like it attacks. Protons on N, O, S and halogens are free to move, so the names are of the starting forms.", "total_charge": -1, "method": {"search": "A learned potential (OrbMol-v2), with a correction for the solvent that we fitted to DFT, searched at random for the complexes, intermediates and saddles, with protons passing directly or by way of the other molecules. It kept only paths on which the named etchant breaks the named bond, though a water may bind the centre too, and which leave the cluster's other bonds whole. So an attack by another of the molecules, on another bond or on a capping group may be faster. Most of that search ran on a quicker network that we taught to copy the potential, which then refined the lowest. All structures are closed shells, so no path by way of radicals, or of the solid's own electrons and holes, was searched.", "structures_and_vibrations": "B3LYP-D4 in PySCF, in a C-PCM continuum of water with SMD's radii (but at least 2 Å for metals), then converged the lowest candidates, followed each saddle downhill to both its ends by relaxations in short steps, and gave the vibrations, by differences of its forces. Its basis is def2-SVP on H to F, and def2-TZVP on heavier atoms without the main groups' f functions, with diffuse functions on N, chalcogens and halogens. Every structure, vibration and energy here is from DFT or beyond. ", "energies": "Final energies are single points by PySCF, in the def2-TZVPD basis with density fitting, in SMD's continuum of water at 25 °C, with SMD18's radii for Br and I and at least 2 Å for each metal. Elements past Kr have def2's scalar-relativistic core potentials, and there is no other relativity, no spin–orbit coupling and no counterpoise correction. The second continuum is C-PCM, with 1.2 times the van der Waals radii (1.32 Å for H, and at least 2.4 Å for metals) and no surface tensions. The values in a vacuum are on the same structures. There most ions with two or more negative charges don't bind their last electrons, which only the basis holds in. CCSD(T) is a composite estimate of its basis limit in a vacuum, with ωB97M-V's solvation energy added: Hartree–Fock in quadruple zeta, MP2's correlation extrapolated from triple and quadruple zeta (both by PySCF), and Psi4's DLPNO-CCSD(T) less its local MP2 in triple zeta, with its normal cut-offs, but for a tight one on pairs and looser ones on triples. The bases are jun-cc-pV(n+d)Z for H, B to F and Al to Cl, cc-pwCVnZ for the d block, and aug-cc-pwCVnZ less its highest diffuse shell for the heavier p block, with core potentials from Cu on. The d block's outer cores and the heavier p block's d shells are correlated, and other cores are frozen. On 14 small reactions of ours, the local approximation was 0.014 eV (0.6% of their mean size) from canonical CCSD(T) on average, and at most 0.04 eV (3%), and bound every complex a little too weakly.", "charges_and_bond_orders": "Charges, Wiberg's bond orders (both in intrinsic atomic orbitals) and frontier levels are ωB97M-V's in SMD. Atoms are numbered by their lines in that point's own structure, and angles are in degrees.", "free_energies": "A free energy adds to each method's energy the zero-point and thermal terms of a rigid rotor and harmonic oscillator, with Grimme's free-rotor entropy for soft modes, at 1 mol/L. Each state is the lowest arrangement that was found for it, with no symmetry number or entropy of conformers, so values are for one bond. Changes of conformer and of hydrogen bonds, the moves of protons away from an intermediate's centre or within the reactants' and products' complexes, and a metal's uptake of water are all taken to be fast.", "barriers_and_rates": "The barrier is the largest rise in free energy along the path, from the separate reactants, their complex, or any intermediate that is reached before that rise's top. B3LYP-D4, with estimated thermal terms, judges which minima off the path are so reached. But where such a minimum seemed deep enough to raise the barrier, and its way in lay within about 30 kJ/mol of that top, ωB97M-V at 25 °C settles it for all methods. Every method's barrier is along the path that is lowest by ωB97M-V, which needn't be its own lowest. Rates are Eyring's, with no tunnelling or recrossing. The continuum is that of pure water at 25 °C at every temperature, which is a rough stand-in for a hot or concentrated bath, and its own entropy is counted in the energy. Bringing molecules together costs a gas's entropy here, so a barrier from the separate reactants probably grows too fast with temperature, by roughly 15 kJ/mol in 100 K, and these rates give no reliable activation energy."}, "known_errors": "These calculations missed their check against measurements, in every method. On 31 measured rates of molecules in water, ωB97M-V's barriers are 13 kJ/mol (17%) off on average, which is over a hundredfold in rate. It orders 49 of 53 clearly different pairs of molecules' rates rightly, but its differences are about as far off as the measured ones are large. Against 19 etch rates of Si, Ge and their compounds, each taken as one site's barrier, it's 27 kJ/mol (30%) off, and orders only 16 of 21 clear pairs rightly, so it doesn't predict selectivities. Its 22 activation energies are 30 kJ/mol (51%) too low on average. No molecule tested an oxidation, fluoride's attack on Si, or any bond of Si or Ge but Si–O, and nothing tested HfO₂, ZrO₂, a low-k film or any III–V compound but AlN. For Si–O bonds, ωB97M-V's barriers are 13 kJ/mol (19%) too high on average for four methylsiloxanes with H₃O⁺ and OH⁻, but 30 (30%) too low against six etch rates of silica. Water's own path also runs in such a bath, so a barrier above water's doesn't mean that this etchant slows the step. In our own tests, three new searches in place of the one, with an earlier and less thorough way of following them up, moved 102 barriers by 4 kJ/mol (6%) on average, 13 of them by over 10, and by at most 26. Converging and vibrating the structures again in a triple-zeta basis on every atom moved 21 smaller cases' barriers by 1.2 kJ/mol (1.4%) on average, and by at most 4. The forces leave out the grid's response. Adding it, on a finer grid, moved 34 structures' free energies by 0.3 kJ/mol on average (0.4% of a typical barrier), and by at most 3.", "separate_reactants": {"about": "The zero of every level is the cluster alone at 1 mol/L, and the etchant together with its waters at 1 mol/L, each in the continuum.", "cluster": {"centre": "Si3", "centre's_charge": 1.52, "centre's_neighbours": [{"atoms": "Si3–O7", "group": "O(Si), which leaves", "length_ang": 1.635, "bond_order": 0.73, "charge": -1.01, "hydrogen_bonds_accepted": 0}, {"atoms": "Si3–O2", "group": "O(Si)", "length_ang": 1.635, "bond_order": 0.73, "charge": -1.01, "hydrogen_bonds_accepted": 0, "angle_from_the_leaving_atom": 109}, {"atoms": "Si3–Si4", "group": "SiH₃", "length_ang": 2.328, "bond_order": 0.92, "charge": 0.35, "angle_from_the_leaving_atom": 110}, {"atoms": "Si3–O5", "group": "O(Si)", "length_ang": 1.635, "bond_order": 0.73, "charge": -1.01, "hydrogen_bonds_accepted": 0, "angle_from_the_leaving_atom": 109}], "highest_filled_eV": -10.285, "lowest_empty_eV": 0.799, "imaginary_modes_counted_as_real_per_cm": ["11i"]}, "etchant_with_its_waters": {"molecules": "OH⁻ + 3 H₂O", "highest_filled_eV": -9.85}}, "mechanism": "associative: the centre takes a new group, and the bond breaks afterwards", "lowest_path_found": [{"point": "the reactants' complex", "molecules": "Si₅H₁₂O₃ + OH⁻ + 3 H₂O", "free_energy_at_25_C_kJ_per_mol": {"ωB97M-V": 40.9, "PBE0-D3(BJ)": 41.4, "r²SCAN-D4": 39.1, "LC-ωPBE-D3(BJ)": 43.3, "ωB97M-V in C-PCM": 46.8}, "energy_without_thermal_terms_by_ωB97M-V_kJ_per_mol": -27.4, "centre": "Si3", "centre's_charge": 1.51, "centre's_neighbours": [{"atoms": "Si3–O7", "group": "O(Si), which leaves", "length_ang": 1.63, "bond_order": 0.74, "charge": -1.0, "hydrogen_bonds_accepted": 0}, {"atoms": "Si3–O2", "group": "O(Si)", "length_ang": 1.638, "bond_order": 0.73, "charge": -1.0, "hydrogen_bonds_accepted": 1, "angle_from_the_leaving_atom": 109}, {"atoms": "Si3–Si4", "group": "SiH₃", "length_ang": 2.334, "bond_order": 0.91, "charge": 0.34, "angle_from_the_leaving_atom": 109}, {"atoms": "Si3–O5", "group": "O(Si)", "length_ang": 1.642, "bond_order": 0.71, "charge": -1.0, "hydrogen_bonds_accepted": 1, "angle_from_the_leaving_atom": 109}]}, {"point": "saddle 1", "what": "Between the two ends of its descents, Si3–O10 forms.", "unstable_mode_per_cm": "68i", "that_mode_mostly_changes": ["Si3–O10"], "free_energy_at_25_C_kJ_per_mol": {"ωB97M-V": 41.4, "PBE0-D3(BJ)": 49.9, "r²SCAN-D4": 39.9, "LC-ωPBE-D3(BJ)": 51.0, "ωB97M-V in C-PCM": 40.5}, "energy_without_thermal_terms_by_ωB97M-V_kJ_per_mol": -40.4, "centre": "Si3", "centre's_charge": 1.5, "centre's_neighbours": [{"atoms": "Si3–O7", "group": "O(Si), which leaves", "length_ang": 1.64, "bond_order": 0.72, "charge": -1.0, "hydrogen_bonds_accepted": 0}, {"atoms": "Si3–O2", "group": "O(Si)", "length_ang": 1.646, "bond_order": 0.71, "charge": -1.0, "hydrogen_bonds_accepted": 0, "angle_from_the_leaving_atom": 113}, {"atoms": "Si3–Si4", "group": "SiH₃", "length_ang": 2.32, "bond_order": 0.91, "charge": 0.34, "angle_from_the_leaving_atom": 118}, {"atoms": "Si3–O5", "group": "O(Si)", "length_ang": 1.677, "bond_order": 0.65, "charge": -1.03, "hydrogen_bonds_accepted": 0, "angle_from_the_leaving_atom": 101}, {"atoms": "Si3–O10", "group": "OH", "length_ang": 2.548, "bond_order": 0.14, "charge": -0.9, "hydrogen_bonds_accepted": 2, "angle_from_the_leaving_atom": 81}]}, {"point": "intermediate 1", "what": "an adduct", "molecules": "Si₅H₁₃O₄⁻ + 3 H₂O", "free_energy_at_25_C_kJ_per_mol": {"ωB97M-V": 0.7, "PBE0-D3(BJ)": 9.6, "r²SCAN-D4": 3.6, "LC-ωPBE-D3(BJ)": 9.0, "ωB97M-V in C-PCM": -3.2}, "energy_without_thermal_terms_by_ωB97M-V_kJ_per_mol": -86.2, "centre": "Si3", "centre's_charge": 1.51, "centre's_neighbours": [{"atoms": "Si3–O7", "group": "O(Si), which leaves", "length_ang": 1.814, "bond_order": 0.49, "charge": -1.01, "hydrogen_bonds_accepted": 1}, {"atoms": "Si3–O2", "group": "O(Si)", "length_ang": 1.774, "bond_order": 0.52, "charge": -1.03, "hydrogen_bonds_accepted": 0, "angle_from_the_leaving_atom": 180}, {"atoms": "Si3–Si4", "group": "SiH₃", "length_ang": 2.348, "bond_order": 0.86, "charge": 0.26, "angle_from_the_leaving_atom": 93}, {"atoms": "Si3–O5", "group": "O(Si)", "length_ang": 1.69, "bond_order": 0.65, "charge": -1.0, "hydrogen_bonds_accepted": 0, "angle_from_the_leaving_atom": 89}, {"atoms": "Si3–O9", "group": "OH", "length_ang": 1.702, "bond_order": 0.67, "charge": -0.87, "hydrogen_bonds_accepted": 1, "angle_from_the_leaving_atom": 90}]}, {"point": "saddle 2", "what": "Between the two ends of its descents, Si3–O7 breaks.", "unstable_mode_per_cm": "107i", "that_mode_mostly_changes": ["Si3–O7"], "free_energy_at_25_C_kJ_per_mol": {"ωB97M-V": 23.2, "PBE0-D3(BJ)": 31.6, "r²SCAN-D4": 22.0, "LC-ωPBE-D3(BJ)": 32.7, "ωB97M-V in C-PCM": 21.3}, "energy_without_thermal_terms_by_ωB97M-V_kJ_per_mol": -64.2, "centre": "Si3", "centre's_charge": 1.49, "centre's_neighbours": [{"atoms": "Si3–O7", "group": "O(Si), which leaves", "length_ang": 2.353, "bond_order": 0.2, "charge": -1.03, "hydrogen_bonds_accepted": 2}, {"atoms": "Si3–O2", "group": "O(Si)", "length_ang": 1.694, "bond_order": 0.63, "charge": -1.03, "hydrogen_bonds_accepted": 0, "angle_from_the_leaving_atom": 176}, {"atoms": "Si3–Si4", "group": "SiH₃", "length_ang": 2.328, "bond_order": 0.9, "charge": 0.33, "angle_from_the_leaving_atom": 76}, {"atoms": "Si3–O5", "group": "O(Si)", "length_ang": 1.656, "bond_order": 0.69, "charge": -1.0, "hydrogen_bonds_accepted": 0, "angle_from_the_leaving_atom": 82}, {"atoms": "Si3–O11", "group": "OH", "length_ang": 1.657, "bond_order": 0.74, "charge": -0.89, "hydrogen_bonds_accepted": 1, "angle_from_the_leaving_atom": 85}]}, {"point": "the products' complex", "molecules": "Si₄H₉O₃⁻ + SiH₄O + 3 H₂O", "free_energy_at_25_C_kJ_per_mol": {"ωB97M-V": -10.7, "PBE0-D3(BJ)": -11.5, "r²SCAN-D4": -15.5, "LC-ωPBE-D3(BJ)": -7.2, "ωB97M-V in C-PCM": -11.7}, "energy_without_thermal_terms_by_ωB97M-V_kJ_per_mol": -82.7, "centre": "Si3", "centre's_charge": 1.5, "centre's_neighbours": [{"atoms": "Si3–O7", "group": "OH(Si), which leaves", "length_ang": 3.57, "bond_order": 0, "charge": -0.93, "hydrogen_bonds_accepted": 1}, {"atoms": "Si3–O2", "group": "O(Si)", "length_ang": 1.657, "bond_order": 0.69, "charge": -1.02, "hydrogen_bonds_accepted": 0}, {"atoms": "Si3–Si4", "group": "SiH₃", "length_ang": 2.34, "bond_order": 0.89, "charge": 0.29}, {"atoms": "Si3–O5", "group": "O(Si)", "length_ang": 1.659, "bond_order": 0.68, "charge": -1.01, "hydrogen_bonds_accepted": 0}, {"atoms": "Si3–O9", "group": "O", "length_ang": 1.596, "bond_order": 0.92, "charge": -1.01, "hydrogen_bonds_accepted": 3}]}], "barrier": {"at_25_C_kJ_per_mol": {"ωB97M-V": 41.4, "PBE0-D3(BJ)": 49.9, "r²SCAN-D4": 39.9, "LC-ωPBE-D3(BJ)": 51.0, "ωB97M-V in C-PCM": 46.8}, "range_over_the_methods_kJ_per_mol": 11.1, "that_range_as_percent_of_ωB97M-V's_barrier": 27, "by_ωB97M-V_it_runs": "from the separate reactants to saddle 1", "its_parts_by_ωB97M-V_kJ_per_mol": {"energy_in_a_vacuum": -113.4, "the_continuum": 73.0, "zero_point_energy": 16.8, "thermal_enthalpy": -5.9, "minus_T_times_entropy": 70.9}, "the_same_rise_by_the_structures'_B3LYP-D4_kJ_per_mol": 58.2}, "rates": [{"celsius": 25, "barrier_by_ωB97M-V_kJ_per_mol": 41.4, "log10_of_the_rate_per_second_with_1_mol_per_L_of_etchant": {"ωB97M-V": 5.5, "PBE0-D3(BJ)": 4.1, "r²SCAN-D4": 5.8, "LC-ωPBE-D3(BJ)": 3.9, "ωB97M-V in C-PCM": 4.6}, "log10_of_the_dilute_rate_constant_from_the_separate_reactants_by_ωB97M-V_L_per_mol_s": 5.5}, {"celsius": 80, "barrier_by_ωB97M-V_kJ_per_mol": 53.5, "log10_of_the_rate_per_second_with_1_mol_per_L_of_etchant": {"ωB97M-V": 5.0, "PBE0-D3(BJ)": 3.7, "r²SCAN-D4": 5.2, "LC-ωPBE-D3(BJ)": 3.5, "ωB97M-V in C-PCM": 4.4}}], "net_reaction": {"about": "That bond's reaction with the neutral reagent, between separate molecules in the continuum with no explicit water, each at 1 mol/L but for water, which is pure. Against eight measured equilibria, ωB97M-V's net reactions are 28 kJ/mol (109%) too favourable for the four in which HF replaces a borate's OH, and 6 (47%) off on average for the rest.", "smiles": "O + [SiH3]O[Si]([SiH3])(O[SiH3])O[SiH3] >> O[SiH3] + O[Si]([SiH3])(O[SiH3])O[SiH3]", "free_energy_at_25_C_kJ_per_mol": {"ωB97M-V": 8.2, "PBE0-D3(BJ)": 9.0, "r²SCAN-D4": 6.1, "LC-ωPBE-D3(BJ)": 11.7, "CCSD(T)": 10.2, "ωB97M-V in C-PCM": 8.4}, "energy_without_thermal_terms_by_ωB97M-V_kJ_per_mol": 21.7}, "starts_in_the_search": 9060, "series": ["Si(OSiH₃)₂R–OSiH₃, in which what changes is the group R on the centre", "Si(OSiH₃)₂(SiH₃)–OSiH₃ with each etchant"], "structures_ang": {"the separate cluster": ["Si -0.172 -2.527 1.183", "O -0.719 -0.987 0.946", "Si -0.663 0.333 -0.017", "Si -2.732 1.400 -0.045", "O -0.246 -0.140 -1.525", "Si 0.985 -0.308 -2.612", "O 0.492 1.341 0.549", "Si 1.853 1.470 1.474", "H -1.317 -3.462 1.093", "H 0.439 -2.609 2.529", "H 0.837 -2.865 0.150", "H -2.665 2.615 -0.897", "H -3.118 1.797 1.334", "H -3.767 0.484 -0.592", "H 2.266 0.104 -1.988", "H 0.702 0.543 -3.791", "H 1.062 -1.728 -3.026", "H 2.901 2.148 0.678", "H 2.318 0.120 1.874", "H 1.544 2.272 2.681"], "the reactants' complex": ["Si -1.052 2.839 0.111", "O -0.792 1.306 -0.471", "Si -1.081 -0.260 -0.086", "Si -1.051 -1.609 -1.991", "O 0.071 -0.703 0.996", "Si 0.593 -1.995 1.896", "O -2.542 -0.363 0.630", "Si -3.522 -0.148 1.939", "O 3.113 -1.886 -0.856", "O 1.119 1.318 -2.758", "O 2.164 1.472 1.156", "O 3.096 0.698 -1.167", "H -0.034 3.726 -0.490", "H -2.410 3.279 -0.285", "H -0.943 2.840 1.588", "H -1.757 -0.933 -3.108", "H 0.344 -1.911 -2.399", "H -1.744 -2.887 -1.681", "H -0.342 -2.211 3.025", "H 0.630 -3.207 1.045", "H 1.941 -1.673 2.406", "H -2.911 -0.780 3.132", "H -4.827 -0.778 1.641", "H -3.703 1.304 2.182", "H 2.287 -2.189 -1.261", "H 1.915 1.091 -2.169", "H 0.388 1.413 -2.126", "H 1.416 0.863 1.259", "H 2.562 1.205 0.263", "H 3.957 1.057 -1.425", "H 3.118 -0.877 -0.996"], "saddle 1": ["Si -1.342 2.168 -1.150", "O 0.002 2.082 -0.208", "Si 1.022 1.026 0.535", "Si 2.712 0.047 -0.716", "O 1.879 2.075 1.524", "Si 1.599 3.506 2.275", "O 0.261 0.094 1.649", "Si -0.896 -1.033 1.934", "O -1.935 -4.055 -0.959", "O -0.107 -0.628 -1.042", "O 0.670 -3.109 -1.158", "O -2.564 -1.395 -1.475", "H -1.699 3.608 -1.221", "H -1.089 1.688 -2.528", "H -2.480 1.435 -0.551", "H 2.472 0.156 -2.178", "H 4.027 0.707 -0.453", "H 2.883 -1.385 -0.361", "H 0.306 3.487 3.008", "H 2.699 3.744 3.240", "H 1.570 4.622 1.295", "H -1.052 -1.118 3.408", "H -2.196 -0.634 1.350", "H -0.497 -2.365 1.430", "H -0.968 -3.868 -0.977", "H -3.133 -0.936 -0.841", "H 0.103 -0.321 -1.934", "H 1.284 -3.259 -0.426", "H 0.401 -2.123 -1.083", "H -2.313 -3.158 -1.112", "H -1.620 -1.058 -1.274"], "intermediate 1": ["Si -0.642 -0.788 3.141", "O -0.281 -1.080 1.586", "Si 0.399 -0.293 0.148", "Si -1.336 -1.297 -1.074", "O 1.864 -1.114 0.340", "Si 2.318 -2.364 1.301", "O 1.095 0.509 -1.322", "Si 2.513 0.165 -2.066", "O 0.228 1.231 0.885", "O -3.037 2.226 -1.457", "O -0.507 2.233 -2.637", "O -2.318 2.218 1.254", "H 0.414 -0.014 3.850", "H -0.807 -2.085 3.853", "H -1.918 -0.031 3.281", "H -1.177 -2.783 -1.035", "H -2.674 -1.022 -0.471", "H -1.440 -0.937 -2.518", "H 1.458 -3.558 1.109", "H 3.706 -2.719 0.909", "H 2.327 -2.003 2.742", "H 2.565 0.995 -3.302", "H 3.711 0.510 -1.256", "H 2.620 -1.256 -2.487", "H 0.608 1.936 0.340", "H -2.151 2.212 -1.885", "H -2.838 2.208 -0.494", "H -0.570 1.895 -3.542", "H 0.082 1.586 -2.165", "H -2.805 1.577 1.794", "H -1.408 1.842 1.178"], "saddle 2": ["Si 0.595 3.142 -2.078", "O 1.094 1.942 -1.080", "Si 0.380 0.653 -0.244", "Si 2.109 -0.899 -0.400", "O 0.107 1.365 1.226", "Si 0.732 2.627 2.071", "O -0.456 -1.233 0.888", "Si -0.263 -1.324 2.495", "O -0.834 -3.359 -0.649", "O -2.966 -0.868 0.166", "O -0.993 0.515 -1.162", "O -0.970 -1.761 -2.954", "H -0.606 3.837 -1.547", "H 1.698 4.127 -2.201", "H 0.274 2.616 -3.430", "H 1.715 -2.083 -1.205", "H 2.562 -1.378 0.931", "H 3.311 -0.317 -1.069", "H 2.211 2.530 2.142", "H 0.169 2.572 3.440", "H 0.366 3.922 1.445", "H 1.041 -0.795 2.984", "H -1.329 -0.596 3.248", "H -0.331 -2.747 2.952", "H -2.077 -1.128 0.545", "H -0.916 -2.393 -2.201", "H -3.258 -1.639 -0.343", "H -0.031 -3.900 -0.654", "H -0.628 -2.591 -0.036", "H -0.934 -0.892 -2.509", "H -1.771 0.056 -0.770"], "the products' complex": ["Si 2.208 1.808 -0.135", "O 1.198 1.142 0.981", "Si -0.035 0.052 1.174", "Si -0.890 0.380 3.327", "O 0.678 -1.444 1.108", "Si 2.106 -2.210 1.388", "O -0.588 -0.912 -2.218", "Si 0.435 -2.201 -2.273", "O -1.139 0.183 0.029", "O -3.717 -0.331 0.518", "O -1.560 2.613 -0.990", "O -0.271 1.666 -3.309", "H 3.518 2.053 0.514", "H 1.654 3.096 -0.616", "H 2.392 0.892 -1.287", "H -1.902 -0.659 3.665", "H 0.182 0.317 4.359", "H -1.552 1.709 3.443", "H 2.323 -2.362 2.849", "H 2.050 -3.548 0.758", "H 3.233 -1.434 0.814", "H 1.796 -1.857 -1.786", "H 0.529 -2.614 -3.694", "H -0.073 -3.342 -1.467", "H -0.818 -0.499 -1.308", "H -4.012 0.386 1.097", "H -2.752 -0.140 0.353", "H -2.516 2.708 -1.113", "H -1.441 1.714 -0.570", "H -0.725 2.114 -2.560", "H -0.310 0.721 -3.049"]}, "run_times": ["search by a learned potential (OrbMol-v2) plus a model of solvation (31 atoms): 1,269 s on 32 vCPUs (AMD EPYC).", "convergence of saddles, with the descents to their ends, by B3LYP-D4 in C-PCM water, in PySCF, 2 runs (31 atoms): 863 to 1,787 s each on 16 vCPUs (AMD EPYC).", "relaxation of the lowest candidates by B3LYP-D4 in C-PCM water, in PySCF, 3 runs (31 atoms): 660 to 955 s each on 16 vCPUs (AMD EPYC, Intel Xeon).", "vibrations by B3LYP-D4 in C-PCM water, in PySCF, 5 runs (31 atoms): 740 to 954 s each on 32 vCPUs (AMD EPYC, Intel Xeon).", "search by a learned potential (OrbMol-v2) plus a model of solvation, 3 runs (11 to 20 atoms): 186 to 298 s each on 16 vCPUs (AMD EPYC, Intel Xeon).", "relaxation of the lowest candidates by B3LYP-D4 in C-PCM water, in PySCF, 2 runs (17 to 20 atoms): 199 to 324 s each on 8 vCPUs (AMD EPYC).", "vibrations by B3LYP-D4 in C-PCM water, in PySCF, 2 runs (17 to 20 atoms): 204 to 345 s each on 16 vCPUs (AMD EPYC).", "relaxation of the lowest candidates by B3LYP-D4 in C-PCM water, in PySCF, 3 runs (3 to 11 atoms): 17 to 108 s each on 4 vCPUs (AMD EPYC).", "vibrations by B3LYP-D4 in C-PCM water, in PySCF, 3 runs (3 to 11 atoms): 7 to 101 s each on 4 vCPUs (AMD EPYC).", "search by a learned potential (OrbMol-v2) plus a model of solvation, 2 runs (3 to 6 atoms): 10 to 18 s each on 4 vCPUs (AMD EPYC).", "def2-TZVPD single points in PySCF, in four functionals in SMD water, and in ωB97M-V also in C-PCM and a vacuum, 5 runs (31 atoms): 634 to 1,328 s each on 8 vCPUs (AMD EPYC, Intel Xeon).", "def2-TZVPD single points in PySCF, in four functionals in SMD water, and in ωB97M-V also in C-PCM and a vacuum, 5 runs (3 to 20 atoms): 18 to 338 s each on 4 vCPUs (AMD EPYC)."]}